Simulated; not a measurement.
{"formula": "LiSr2Pd4As3", "space_group": "P-4m2", "property": "orbital make-up of the electronic states", "method": {"name": "r²SCAN, with Löwdin's projections of the states", "program": "our DFT code", "known_error": "In our tests on 61 crystals, our DFT code and VASP agreed within 0.05 eV on a centre and 1 point on a share nine times in ten, but another choice of orbitals often changes a share by 10 to 60% of itself, and typically moves a centre by 0.1 eV, or by 0.3 for an early metal's d and 0.7 for a metal's p."}, "notes": ["Our DFT code projects the states on free atoms' orbitals, made orthogonal by Löwdin's method, and our own script averages over energy, so counts and shares are approximate.", "A shell's centre is the mean energy of the middle 80% of its filled states, over all its element's atoms, and its marks are the means around their 10% and 90% points. Its count includes its share of the bonds, so a formally empty shell has one too.", "Energies are from the Fermi level, and states are counted down to −12 eV, or −17 for As 4s and As 4p. A shell may have gaps between its marks, so its centre is a mean and needn't be a level. Weight in a distant band can pull a mark far out, and the centre too.", "Densities of states are of both spins, and are converged to about 5%, except beside narrow peaks and in dips. Those at the Fermi level are averaged over about 0.1 eV, so beside a steep edge they take in its tail.", "The rest of the states lies in shells that aren't named, such as most elements' outer s, or in no orbital, as between the atoms. Most metals' empty p shells aren't projected on, so their neighbours' counts and shares take in part of that weight.", "The empty d shell of Sr is projected on for the shares, and not for the counts.", "The d shell of Sr is wide enough to take in part of the neighbours' states, so its weight at the Fermi level can be too high."], "structure": {"cell": {"a": 4.351, "c": 10.258}, "sites": [["Li", "1a", 0, 0, 0], ["Sr", "2g", 0, 0.5, 0.251], ["Pd", "1c", 0.5, 0.5, 0.5], ["Pd", "1d", 0, 0, 0.5], ["Pd", "2g", 0, 0.5, 0.8749], ["As", "1b", 0.5, 0.5, 0], ["As", "2g", 0, 0.5, 0.6336]], "relaxed_in": "r²SCAN", "starting_structure": "a calculated one from the Alexandria database"}, "values": {"filled_shells": {"Pd 4d": {"electrons_per_atom": 9.4, "centre_eV": -3.24, "lower_mark_eV": -4.9, "upper_mark_eV": -1.6}, "As 4s": {"electrons_per_atom": 1.7, "centre_eV": -11.47, "lower_mark_eV": -11.9, "upper_mark_eV": -6.3}, "As 4p": {"electrons_per_atom": 4.0, "centre_eV": -3.47, "lower_mark_eV": -5.3, "upper_mark_eV": -0.6}}, "states_at_the_fermi_level_per_eV_per_atom": 0.44, "mean_states_per_eV_per_atom_in_ranges_from_the_fermi_level": {"−1.5 to 0 eV": 0.52, "−0.3 to 0 eV": 0.44, "0 to 0.3 eV": 0.43, "0 to 1.5 eV": 0.32}, "shares_at_the_fermi_level_percent": {"As 4p": 39, "Pd 4d": 36, "Sr 4d": 15, "As 4s": 3, "the rest": 8}, "states_at_the_fermi_level_per_eV_per_atom_of_its_element": {"Sr 4d": 0.32, "Pd 4d": 0.4, "As 4s": 0.037, "As 4p": 0.57}}, "ground_state": {"method": "r²SCAN", "program": "our DFT code", "energy_above_hull_meV_per_atom": 16, "magnetic_order": "none"}, "notes_on_the_results": {"notes": ["Within 1.5 eV of the Fermi level the density of states, per eV and atom and averaged over about 0.1 eV, is highest (0.74) at −0.70 eV. Within 1.5 eV of the Fermi level it is lowest (0.26) at +1.00 eV."]}, "run_times": {"this_property": ["Our DFT code, r²SCAN single point with density of states, 2 runs (10 atoms, 256 k-points, 1,575-point k-mesh for the density of states): 33 to 50 s each on 16 vCPUs (Intel Xeon).", "Of these, the runs added for the analysis of the shells (methods run: r²SCAN) used 13 vCPU-minutes.", "Of these, the runs added for the analysis of the Fermi level (methods run: r²SCAN) used 8.8 vCPU-minutes.", "A calculation may also rest on runs that weren't added for it."]}}